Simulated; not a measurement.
{"formula": "TaMoC", "space_group": "P4/nmm", "property": "phonon-limited electrical resistivity", "method": {"name": "Harmonic phonons and their coupling to the electrons by linear response in PBEsol, with spin–orbit coupling, and then the Boltzmann equation, whose result our own script scales to the converged plasma energy", "program": "dft", "known_error": "In our tests on 16 heavy metals it gave 0.6 to 1.3 times the measured resistivities, and typically 0.85 times."}, "notes": ["The mesh of phonons stands for a supercell 12 Å wide. The electrons' smearing of 0.4 eV, with which the phonons were calculated, can hide a weak charge-density wave. For the sums over the Fermi surface, the phonons and their coupling were interpolated onto a much denser mesh.", "The resistivity that is given without an axis is the inverse of the conductivity's mean over directions, the mean free path is a mean too, and the plasma energy a root mean square.", "In our tests on 19 superconductors, which were without spin–orbit coupling, λ in PBEsol missed the value inferred from experiment by a factor of 1.4 on average.", "It's in PBEsol since we don't run r²SCAN's linear response with spin–orbit coupling."], "caution": "Some of these results are doubtful; see the notes after them.", "structure": {"origin_choice": 2, "cell": {"a": 3.168, "c": 7.684}, "sites": [["Ta", "2c", 0.25, 0.25, 0.1437], ["Mo", "2c", 0.25, 0.25, 0.587], ["C", "2c", 0.25, 0.25, 0.8627]], "relaxed_in": "r²SCAN", "starting_structure": "a guess, made by putting other elements into another crystal's structure, and relaxing or resizing it with learned potentials"}, "values": {"resistivity_300K_microohm_cm": 28, "resistivity_by_axis_300K_microohm_cm": {"a": 27, "c": 33}, "resistivity_rise_300K_percent_per_K": 0.4, "resistivity_77K_microohm_cm": 3.9, "resistivity_of_8nm_wire_along_best_of_three_axes_300K_microohm_cm": 39, "current_weighted_mean_free_path_300K_nm": 3.6, "drude_lifetime_300K_fs": 5.0, "electronic_thermal_conductivity_by_wiedemann_franz_300K_W_per_m_K": 26, "plasma_energy_eV": 5.9, "plasma_energy_by_axis_eV": {"a": 6.0, "c": 5.5}, "root_mean_square_fermi_speed_1e6_m_per_s": 0.51, "states_of_both_spins_at_fermi_level_per_eV_per_atom": 0.63, "electron_phonon_coupling_lambda": 0.92, "transport_electron_phonon_coupling": 0.99, "phonon_energy_below_which_half_of_the_transport_coupling_lies_meV": 18, "phonon_energy_below_which_half_of_the_resistivity_at_77K_lies_meV": 14}, "ground_state": {"method": "r²SCAN", "program": "dft", "energy_above_hull_meV_per_atom": 3, "magnetic_order": "none"}, "notes_on_the_results": {"notes": ["The values aren't for the structure given, but for the one to which it relaxes again in PBEsol without spin–orbit coupling, where its volume is 1.6% smaller.", "The density of states is averaged over much less than 0.1 eV, and a mean over that range differs from it.", "In μΩ cm, the resistivity is 1207 times the transport coupling, λ_tr, over the square of the plasma energy in eV, times 0.89 for how fully 300 K excites the phonons, and times 0.91 for the rest: the current favours the states that scatter least, and the bands change within kT of the Fermi level. The rise with temperature and the value at 77 K are by Ziman's formula, which at 77 K lay 10 to 80% above the full Boltzmann equation in our tests.", "The wire is a square one along a, the best of three directions at right angles, whose walls scatter every electron diffusely. Wires in other directions may differ: in our two tests on cubic metals, they gave up to 7% more in NiAl, and about twice as much in ReO₃.", "The mean free path isn't scaled to the converged plasma energy, and its convergence with the mesh for the Fermi surface wasn't checked. With an eighth of the points on the mesh for the Fermi surface, the resistivity comes out within 1%, and the wire's differs by 1%. The full mesh's density of states is within 3% of the converged one. The phonons' own mesh wasn't refined. At q = (0, 0, 0.5), q = (0.5, 0, 0.5) and q = (0.5, 0.5, 0.5) in the reciprocal axes of the cell that is given, where a distortion would double the primitive cell, the phonons are merely interpolated, so an instability there could be missed.", "The Fermi level lies on a narrow peak, where the density of states is 28% above its mean over about 0.2 eV either way. The smeared phonons don't feel that peak, and scattering would wash it out, so λ may be too high."]}, "run_times": {"this_property": ["PBEsol single point, 2 runs (6 atoms): 4 s (100 k-points) and 12 s (1,152 k-points) on 4 vCPUs (Intel Xeon).", "PBEsol relaxation (6 atoms, 486 k-points, 6 steps): 10 s on 4 vCPUs (Intel Xeon).", "PBEsol+SOC DFPT electron–phonon coupling with its ground state, Boltzmann resistivity and Eliashberg equations (6 atoms, 432 k-points, 16-point q-mesh, 8,192-point fine k- and q-mesh): 52 min on 60 vCPUs (Intel Xeon).", "Together these used 52 vCPU-hours."]}}